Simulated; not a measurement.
{"series": "On MgF₂(110), one Mg atom takes one C₂H₅ after another", "what_changes": "their number", "about": "These values are gathered from the members' own records, and the series may have further members that aren't given here. A pair of members is compared in the methods that have both. The methods disagree on it if two put it in opposite orders, each by more than any stated margin, and it's otherwise too close to tell if one is within that margin. Signs are counted likewise. A percentage is null where the mean size is within the margin. Agreement between methods doesn't show that they're right.", "quantities": [{"quantity": "the energy to take up the last ligand from its acid, in eV", "methods_and_checks": ["A model of a step in thermal atomic layer etching. Materials and reagents are varied systematically, so this pair needn't be a known or workable etch. Each value is the energy of its equation's right side less the left, so a large positive one is a very unfavourable step. What isn't in square brackets is a gas. Each gas is the one written molecule, though some would condense or form dimers, as those of Al and Ga do strongly. Plane-wave PAW DFT, with no zero-point terms. Learned potentials proposed the structures, r²SCAN+rVV10 converged them, and any other method is a single point on those. RPBE has no dispersion term, so can put a state that dispersion binds, as it does a large adsorbed molecule, far too high. This sort missed our check against the temperatures at which chlorosilanes and TiCl₄ begin to etch fluoride powders, which tests only an order. Over 17 cases, the energy of an atom's whole removal from one flat face in r²SCAN+rVV10 put 28 of 38 like pairs (74%) in the measured order, where the mark was 75% and chance gives 50%. Those cases rest on seven slabs, and no other ligand or sort of surface was tested. With two or more ligands on the atom, one search alone can miss a far lower form. "], "members": [{"member": "1", "note": "[surface] + C₂H₆ → [Mg with 1 C₂H₅] + HF.", "r²SCAN+rVV10": 3.63, "HSE06-D3(BJ)": 3.48, "rev-vdW-DF2": 3.57, "RPBE": 3.88, "ωB97M-V": 3.57}, {"member": "2", "note": "[Mg with 1 C₂H₅] + C₂H₆ → [Mg with 2 C₂H₅] + HF. With 2 C₂H₅, a form with a ligand on a neighbouring atom may lie lower.", "r²SCAN+rVV10": 3.85, "HSE06-D3(BJ)": 3.69, "rev-vdW-DF2": 3.8, "RPBE": 4.19, "ωB97M-V": 3.78}], "agreement": {"margin": 0.03, "all methods but RPBE": {"on_each_member's_sign": {"agree": 2, "disagree": 0}, "on_each_pair's_order": {"agree": 1, "disagree": 0}}, "all methods": {"on_each_member's_sign": {"agree": 2, "disagree": 0}, "on_each_pair's_order": {"agree": 1, "disagree": 0}}, "HSE06-D3(BJ) against r²SCAN+rVV10": {"on_each_member's_sign": {"agree": 2, "disagree": 0}, "on_each_pair's_order": {"agree": 1, "disagree": 0}, "mean_difference": -0.155, "mean_absolute_difference_as_percent_of_the_mean_size": 4.1, "mean_absolute_difference_in_changes_between_members_as_percent_of_their_mean_size": 4.5}, "rev-vdW-DF2 against r²SCAN+rVV10": {"on_each_member's_sign": {"agree": 2, "disagree": 0}, "on_each_pair's_order": {"agree": 1, "disagree": 0}, "mean_difference": -0.055, "mean_absolute_difference_as_percent_of_the_mean_size": 1.5, "mean_absolute_difference_in_changes_between_members_as_percent_of_their_mean_size": 4.5}, "ωB97M-V against r²SCAN+rVV10": {"on_each_member's_sign": {"agree": 2, "disagree": 0}, "on_each_pair's_order": {"agree": 1, "disagree": 0}, "mean_difference": -0.065, "mean_absolute_difference_as_percent_of_the_mean_size": 1.7, "mean_absolute_difference_in_changes_between_members_as_percent_of_their_mean_size": 4.5}, "RPBE against r²SCAN+rVV10": {"on_each_member's_sign": {"agree": 2, "disagree": 0}, "on_each_pair's_order": {"agree": 1, "disagree": 0}, "mean_difference": 0.295, "mean_absolute_difference_as_percent_of_the_mean_size": 7.9, "mean_absolute_difference_in_changes_between_members_as_percent_of_their_mean_size": 40.9}}}, {"quantity": "the energy for the atom to leave with its ligands, in eV", "methods_and_checks": ["A model of a step in thermal atomic layer etching. Materials and reagents are varied systematically, so this pair needn't be a known or workable etch. Each value is the energy of its equation's right side less the left, so a large positive one is a very unfavourable step. What isn't in square brackets is a gas. Each gas is the one written molecule, though some would condense or form dimers, as those of Al and Ga do strongly. Plane-wave PAW DFT, with no zero-point terms. Learned potentials proposed the structures, r²SCAN+rVV10 converged them, and any other method is a single point on those. RPBE has no dispersion term, so can put a state that dispersion binds, as it does a large adsorbed molecule, far too high. This sort missed our check against the temperatures at which chlorosilanes and TiCl₄ begin to etch fluoride powders, which tests only an order. Over 17 cases, the energy of an atom's whole removal from one flat face in r²SCAN+rVV10 put 28 of 38 like pairs (74%) in the measured order, where the mark was 75% and chance gives 50%. Those cases rest on seven slabs, and no other ligand or sort of surface was tested. With two or more ligands on the atom, one search alone can miss a far lower form. "], "members": [{"member": "1", "note": "[Mg with 1 C₂H₅] → [vacancy] + MgF(C₂H₅). In r²SCAN+rVV10 the vacancy can heal by 1.0 eV.", "r²SCAN+rVV10": 4.8, "HSE06-D3(BJ)": 4.55, "rev-vdW-DF2": 3.96, "RPBE": 2.57, "ωB97M-V": 4.52}, {"member": "2", "note": "[Mg with 2 C₂H₅] → [vacancy] + Mg(C₂H₅)₂. With 2 C₂H₅, a form with a ligand on a neighbouring atom may lie lower. In r²SCAN+rVV10 the vacancy can heal by 1.0 eV.", "r²SCAN+rVV10": 3.35, "HSE06-D3(BJ)": 3.13, "rev-vdW-DF2": 2.49, "RPBE": 0.69, "ωB97M-V": 3.08}], "agreement": {"margin": 0.03, "all methods but RPBE": {"on_each_member's_sign": {"agree": 2, "disagree": 0}, "on_each_pair's_order": {"agree": 1, "disagree": 0}}, "all methods": {"on_each_member's_sign": {"agree": 2, "disagree": 0}, "on_each_pair's_order": {"agree": 1, "disagree": 0}}, "HSE06-D3(BJ) against r²SCAN+rVV10": {"on_each_member's_sign": {"agree": 2, "disagree": 0}, "on_each_pair's_order": {"agree": 1, "disagree": 0}, "mean_difference": -0.235, "mean_absolute_difference_as_percent_of_the_mean_size": 5.8, "mean_absolute_difference_in_changes_between_members_as_percent_of_their_mean_size": 2.1}, "rev-vdW-DF2 against r²SCAN+rVV10": {"on_each_member's_sign": {"agree": 2, "disagree": 0}, "on_each_pair's_order": {"agree": 1, "disagree": 0}, "mean_difference": -0.85, "mean_absolute_difference_as_percent_of_the_mean_size": 20.9, "mean_absolute_difference_in_changes_between_members_as_percent_of_their_mean_size": 1.4}, "ωB97M-V against r²SCAN+rVV10": {"on_each_member's_sign": {"agree": 2, "disagree": 0}, "on_each_pair's_order": {"agree": 1, "disagree": 0}, "mean_difference": -0.275, "mean_absolute_difference_as_percent_of_the_mean_size": 6.7, "mean_absolute_difference_in_changes_between_members_as_percent_of_their_mean_size": 0.7}, "RPBE against r²SCAN+rVV10": {"on_each_member's_sign": {"agree": 2, "disagree": 0}, "on_each_pair's_order": {"agree": 1, "disagree": 0}, "mean_difference": -2.45, "mean_absolute_difference_as_percent_of_the_mean_size": 60.0, "mean_absolute_difference_in_changes_between_members_as_percent_of_their_mean_size": 29.7}}}, {"quantity": "the energy of the whole removal from this site, in eV", "methods_and_checks": ["A model of a step in thermal atomic layer etching. Materials and reagents are varied systematically, so this pair needn't be a known or workable etch. Each value is the energy of its equation's right side less the left, so a large positive one is a very unfavourable step. What isn't in square brackets is a gas. Each gas is the one written molecule, though some would condense or form dimers, as those of Al and Ga do strongly. Plane-wave PAW DFT, with no zero-point terms. Learned potentials proposed the structures, r²SCAN+rVV10 converged them, and any other method is a single point on those. RPBE has no dispersion term, so can put a state that dispersion binds, as it does a large adsorbed molecule, far too high. This sort missed our check against the temperatures at which chlorosilanes and TiCl₄ begin to etch fluoride powders, which tests only an order. Over 17 cases, the energy of an atom's whole removal from one flat face in r²SCAN+rVV10 put 28 of 38 like pairs (74%) in the measured order, where the mark was 75% and chance gives 50%. Those cases rest on seven slabs, and no other ligand or sort of surface was tested. With two or more ligands on the atom, one search alone can miss a far lower form. "], "members": [{"member": "1", "note": "[surface] + C₂H₆ → [vacancy] + MgF(C₂H₅) + HF. In r²SCAN+rVV10 the vacancy can heal by 1.0 eV.", "r²SCAN+rVV10": 8.43, "HSE06-D3(BJ)": 8.02, "rev-vdW-DF2": 7.53, "RPBE": 6.46, "ωB97M-V": 8.08}, {"member": "2", "note": "[surface] + 2 C₂H₆ → [vacancy] + Mg(C₂H₅)₂ + 2 HF. In r²SCAN+rVV10 the vacancy can heal by 1.0 eV.", "r²SCAN+rVV10": 10.83, "HSE06-D3(BJ)": 10.3, "rev-vdW-DF2": 9.86, "RPBE": 8.76, "ωB97M-V": 10.43}], "agreement": {"margin": 0.03, "all methods but RPBE": {"on_each_member's_sign": {"agree": 2, "disagree": 0}, "on_each_pair's_order": {"agree": 1, "disagree": 0}}, "all methods": {"on_each_member's_sign": {"agree": 2, "disagree": 0}, "on_each_pair's_order": {"agree": 1, "disagree": 0}}, "HSE06-D3(BJ) against r²SCAN+rVV10": {"on_each_member's_sign": {"agree": 2, "disagree": 0}, "on_each_pair's_order": {"agree": 1, "disagree": 0}, "mean_difference": -0.47, "mean_absolute_difference_as_percent_of_the_mean_size": 4.9, "mean_absolute_difference_in_changes_between_members_as_percent_of_their_mean_size": 5.0}, "rev-vdW-DF2 against r²SCAN+rVV10": {"on_each_member's_sign": {"agree": 2, "disagree": 0}, "on_each_pair's_order": {"agree": 1, "disagree": 0}, "mean_difference": -0.935, "mean_absolute_difference_as_percent_of_the_mean_size": 9.7, "mean_absolute_difference_in_changes_between_members_as_percent_of_their_mean_size": 2.9}, "ωB97M-V against r²SCAN+rVV10": {"on_each_member's_sign": {"agree": 2, "disagree": 0}, "on_each_pair's_order": {"agree": 1, "disagree": 0}, "mean_difference": -0.375, "mean_absolute_difference_as_percent_of_the_mean_size": 3.9, "mean_absolute_difference_in_changes_between_members_as_percent_of_their_mean_size": 2.1}, "RPBE against r²SCAN+rVV10": {"on_each_member's_sign": {"agree": 2, "disagree": 0}, "on_each_pair's_order": {"agree": 1, "disagree": 0}, "mean_difference": -2.02, "mean_absolute_difference_as_percent_of_the_mean_size": 21.0, "mean_absolute_difference_in_changes_between_members_as_percent_of_their_mean_size": 4.2}}}, {"quantity": "the energy of the whole removal from the bulk crystal, in eV", "methods_and_checks": ["A model of a step in thermal atomic layer etching. Materials and reagents are varied systematically, so this pair needn't be a known or workable etch. Each value is the energy of its equation's right side less the left, so a large positive one is a very unfavourable step. What isn't in square brackets is a gas. Each gas is the one written molecule, though some would condense or form dimers, as those of Al and Ga do strongly. Plane-wave PAW DFT, with no zero-point terms. Learned potentials proposed the structures, r²SCAN+rVV10 converged them, and any other method is a single point on those. RPBE has no dispersion term, so can put a state that dispersion binds, as it does a large adsorbed molecule, far too high. This sort missed our check against the temperatures at which chlorosilanes and TiCl₄ begin to etch fluoride powders, which tests only an order. Over 17 cases, the energy of an atom's whole removal from one flat face in r²SCAN+rVV10 put 28 of 38 like pairs (74%) in the measured order, where the mark was 75% and chance gives 50%. Those cases rest on seven slabs, and no other ligand or sort of surface was tested. With two or more ligands on the atom, one search alone can miss a far lower form. "], "members": [{"member": "1", "note": "[Mg's share of the crystal] + C₂H₆ → MgF(C₂H₅) + HF.", "r²SCAN+rVV10": 6.6, "HSE06-D3(BJ)": 6.31, "rev-vdW-DF2": 5.92, "RPBE": 5.12, "ωB97M-V": 6.31}, {"member": "2", "note": "[Mg's share of the crystal] + 2 C₂H₆ → Mg(C₂H₅)₂ + 2 HF.", "r²SCAN+rVV10": 9.0, "HSE06-D3(BJ)": 8.58, "rev-vdW-DF2": 8.25, "RPBE": 7.42, "ωB97M-V": 8.65}], "agreement": {"margin": 0.03, "all methods but RPBE": {"on_each_member's_sign": {"agree": 2, "disagree": 0}, "on_each_pair's_order": {"agree": 1, "disagree": 0}}, "all methods": {"on_each_member's_sign": {"agree": 2, "disagree": 0}, "on_each_pair's_order": {"agree": 1, "disagree": 0}}, "HSE06-D3(BJ) against r²SCAN+rVV10": {"on_each_member's_sign": {"agree": 2, "disagree": 0}, "on_each_pair's_order": {"agree": 1, "disagree": 0}, "mean_difference": -0.355, "mean_absolute_difference_as_percent_of_the_mean_size": 4.6, "mean_absolute_difference_in_changes_between_members_as_percent_of_their_mean_size": 5.4}, "rev-vdW-DF2 against r²SCAN+rVV10": {"on_each_member's_sign": {"agree": 2, "disagree": 0}, "on_each_pair's_order": {"agree": 1, "disagree": 0}, "mean_difference": -0.715, "mean_absolute_difference_as_percent_of_the_mean_size": 9.2, "mean_absolute_difference_in_changes_between_members_as_percent_of_their_mean_size": 2.9}, "ωB97M-V against r²SCAN+rVV10": {"on_each_member's_sign": {"agree": 2, "disagree": 0}, "on_each_pair's_order": {"agree": 1, "disagree": 0}, "mean_difference": -0.32, "mean_absolute_difference_as_percent_of_the_mean_size": 4.1, "mean_absolute_difference_in_changes_between_members_as_percent_of_their_mean_size": 2.5}, "RPBE against r²SCAN+rVV10": {"on_each_member's_sign": {"agree": 2, "disagree": 0}, "on_each_pair's_order": {"agree": 1, "disagree": 0}, "mean_difference": -1.53, "mean_absolute_difference_as_percent_of_the_mean_size": 19.6, "mean_absolute_difference_in_changes_between_members_as_percent_of_their_mean_size": 4.2}}}, {"quantity": "the energy to take up the last ligand from another reagent, in eV", "methods_and_checks": ["A model of a step in thermal atomic layer etching. Materials and reagents are varied systematically, so this pair needn't be a known or workable etch. Each value is the energy of its equation's right side less the left, so a large positive one is a very unfavourable step. What isn't in square brackets is a gas. Each gas is the one written molecule, though some would condense or form dimers, as those of Al and Ga do strongly. Plane-wave PAW DFT, with no zero-point terms. Learned potentials proposed the structures, r²SCAN+rVV10 converged them, and any other method is a single point on those. RPBE has no dispersion term, so can put a state that dispersion binds, as it does a large adsorbed molecule, far too high. This sort missed our check against the temperatures at which chlorosilanes and TiCl₄ begin to etch fluoride powders, which tests only an order. Over 17 cases, the energy of an atom's whole removal from one flat face in r²SCAN+rVV10 put 28 of 38 like pairs (74%) in the measured order, where the mark was 75% and chance gives 50%. Those cases rest on seven slabs, and no other ligand or sort of surface was tested. With two or more ligands on the atom, one search alone can miss a far lower form. "], "members": [{"member": "1", "note": "[surface] + Zn(C₂H₅)₂ → [Mg with 1 C₂H₅] + ZnF(C₂H₅).", "r²SCAN+rVV10": 2.31, "HSE06-D3(BJ)": 2.26, "rev-vdW-DF2": 2.3, "RPBE": 2.6, "ωB97M-V": 2.31}, {"member": "2", "note": "[Mg with 1 C₂H₅] + Zn(C₂H₅)₂ → [Mg with 2 C₂H₅] + ZnF(C₂H₅). With 2 C₂H₅, a form with a ligand on a neighbouring atom may lie lower.", "r²SCAN+rVV10": 2.54, "HSE06-D3(BJ)": 2.47, "rev-vdW-DF2": 2.53, "RPBE": 2.9, "ωB97M-V": 2.52}], "agreement": {"margin": 0.03, "all methods but RPBE": {"on_each_member's_sign": {"agree": 2, "disagree": 0}, "on_each_pair's_order": {"agree": 1, "disagree": 0}}, "all methods": {"on_each_member's_sign": {"agree": 2, "disagree": 0}, "on_each_pair's_order": {"agree": 1, "disagree": 0}}, "HSE06-D3(BJ) against r²SCAN+rVV10": {"on_each_member's_sign": {"agree": 2, "disagree": 0}, "on_each_pair's_order": {"agree": 1, "disagree": 0}, "mean_difference": -0.06, "mean_absolute_difference_as_percent_of_the_mean_size": 2.5, "mean_absolute_difference_in_changes_between_members_as_percent_of_their_mean_size": 8.7}, "rev-vdW-DF2 against r²SCAN+rVV10": {"on_each_member's_sign": {"agree": 2, "disagree": 0}, "on_each_pair's_order": {"agree": 1, "disagree": 0}, "mean_difference": -0.01, "mean_absolute_difference_as_percent_of_the_mean_size": 0.4, "mean_absolute_difference_in_changes_between_members_as_percent_of_their_mean_size": 0.0}, "ωB97M-V against r²SCAN+rVV10": {"on_each_member's_sign": {"agree": 2, "disagree": 0}, "on_each_pair's_order": {"agree": 1, "disagree": 0}, "mean_difference": -0.01, "mean_absolute_difference_as_percent_of_the_mean_size": 0.4, "mean_absolute_difference_in_changes_between_members_as_percent_of_their_mean_size": 8.7}, "RPBE against r²SCAN+rVV10": {"on_each_member's_sign": {"agree": 2, "disagree": 0}, "on_each_pair's_order": {"agree": 1, "disagree": 0}, "mean_difference": 0.325, "mean_absolute_difference_as_percent_of_the_mean_size": 13.4, "mean_absolute_difference_in_changes_between_members_as_percent_of_their_mean_size": 30.4}}}, {"quantity": "the energy of the whole removal from this site by that reagent, in eV", "methods_and_checks": ["A model of a step in thermal atomic layer etching. Materials and reagents are varied systematically, so this pair needn't be a known or workable etch. Each value is the energy of its equation's right side less the left, so a large positive one is a very unfavourable step. What isn't in square brackets is a gas. Each gas is the one written molecule, though some would condense or form dimers, as those of Al and Ga do strongly. Plane-wave PAW DFT, with no zero-point terms. Learned potentials proposed the structures, r²SCAN+rVV10 converged them, and any other method is a single point on those. RPBE has no dispersion term, so can put a state that dispersion binds, as it does a large adsorbed molecule, far too high. This sort missed our check against the temperatures at which chlorosilanes and TiCl₄ begin to etch fluoride powders, which tests only an order. Over 17 cases, the energy of an atom's whole removal from one flat face in r²SCAN+rVV10 put 28 of 38 like pairs (74%) in the measured order, where the mark was 75% and chance gives 50%. Those cases rest on seven slabs, and no other ligand or sort of surface was tested. With two or more ligands on the atom, one search alone can miss a far lower form. "], "members": [{"member": "1", "note": "[surface] + Zn(C₂H₅)₂ → [vacancy] + MgF(C₂H₅) + ZnF(C₂H₅). In r²SCAN+rVV10 the vacancy can heal by 1.0 eV.", "r²SCAN+rVV10": 7.11, "HSE06-D3(BJ)": 6.81, "rev-vdW-DF2": 6.26, "RPBE": 5.17, "ωB97M-V": 6.82}, {"member": "2", "note": "[surface] + 2 Zn(C₂H₅)₂ → [vacancy] + Mg(C₂H₅)₂ + 2 ZnF(C₂H₅). In r²SCAN+rVV10 the vacancy can heal by 1.0 eV.", "r²SCAN+rVV10": 8.2, "HSE06-D3(BJ)": 7.86, "rev-vdW-DF2": 7.32, "RPBE": 6.19, "ωB97M-V": 7.9}], "agreement": {"margin": 0.03, "all methods but RPBE": {"on_each_member's_sign": {"agree": 2, "disagree": 0}, "on_each_pair's_order": {"agree": 1, "disagree": 0}}, "all methods": {"on_each_member's_sign": {"agree": 2, "disagree": 0}, "on_each_pair's_order": {"agree": 1, "disagree": 0}}, "HSE06-D3(BJ) against r²SCAN+rVV10": {"on_each_member's_sign": {"agree": 2, "disagree": 0}, "on_each_pair's_order": {"agree": 1, "disagree": 0}, "mean_difference": -0.32, "mean_absolute_difference_as_percent_of_the_mean_size": 4.2, "mean_absolute_difference_in_changes_between_members_as_percent_of_their_mean_size": 3.7}, "rev-vdW-DF2 against r²SCAN+rVV10": {"on_each_member's_sign": {"agree": 2, "disagree": 0}, "on_each_pair's_order": {"agree": 1, "disagree": 0}, "mean_difference": -0.865, "mean_absolute_difference_as_percent_of_the_mean_size": 11.3, "mean_absolute_difference_in_changes_between_members_as_percent_of_their_mean_size": 2.8}, "ωB97M-V against r²SCAN+rVV10": {"on_each_member's_sign": {"agree": 2, "disagree": 0}, "on_each_pair's_order": {"agree": 1, "disagree": 0}, "mean_difference": -0.295, "mean_absolute_difference_as_percent_of_the_mean_size": 3.9, "mean_absolute_difference_in_changes_between_members_as_percent_of_their_mean_size": 0.9}, "RPBE against r²SCAN+rVV10": {"on_each_member's_sign": {"agree": 2, "disagree": 0}, "on_each_pair's_order": {"agree": 1, "disagree": 0}, "mean_difference": -1.97, "mean_absolute_difference_as_percent_of_the_mean_size": 25.8, "mean_absolute_difference_in_changes_between_members_as_percent_of_their_mean_size": 6.4}}}]}